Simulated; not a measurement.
{"formula": "TiPtSi", "space_group": "F-43m", "property": "Seebeck coefficient against doping and temperature", "of": {"carriers": "electrons"}, "method": {"name": "Boltzmann equation at a constant relaxation time, on HSE06's bands with spin–orbit coupling", "program": "The DFT code and BoltzTraP2 26.3.1", "known_error": "In our tests on 16 doped crystals with gaps under 1 eV in r²SCAN, it missed 66 measured coefficients by 20 μV/K in the median, and nine in ten by under 70. Our tests had bands that were fitted to HSE06's levels at fewer k-points."}, "notes": ["In an intermetallic compound of a transition metal, HSE06 can make the gap far too wide.", "Each mass is that of one parabolic band with as many electrons and the same conductivity or Seebeck coefficient.", "While one sign of carrier conducts, the coefficient depends on how the relaxation time changes with energy, and not on its length. The second set of values has scattering in proportion to the density of states, which in doped crystals missed measurements by more, nearly always falling short, and sometimes had the wrong sign.", "Doping only moves the Fermi level in the static crystal's bands, which is crude at 10²¹ per cm³. Phonon drag and polarons are left out, and whether the crystal can be so doped or so heated isn't calculated.", "The remaining notes are on the crystal's structure and ground state.", "In an intermetallic compound, boride, carbide or silicide of a transition metal, the gap in r²SCAN can be too wide as well as too narrow.", "With spin–orbit coupling a gap in r²SCAN is usually too narrow, so it needn't be nearer the real one than the gap without."], "caution": "The crystal's structure or ground state is in some doubt; see the notes after the results.", "structure": {"cell": {"a": 5.868}, "sites": [["Ti", "4a", 0, 0, 0], ["Pt", "4c", 0.25, 0.25, 0.25], ["Si", "4b", 0.5, 0.5, 0.5]], "relaxed_in": "r²SCAN", "starting_structure": "a calculated one from the Alexandria database"}, "values": {"net_doping_per_cm3": [1e+18, 1e+19, 1e+20, 1e+21], "seebeck_coefficient_microvolt_per_K": {"300 K": [-525, -329, -149, -64], "600 K": [-639, -442, -254, -130], "900 K": [-734, -537, -344, -188]}, "seebeck_coefficient_with_scattering_by_density_of_states_microvolt_per_K": {"300 K": [-473, -278, -102, 31], "600 K": [-559, -362, -170, -11], "900 K": [-624, -426, -231, -58]}, "conductivity_over_relaxation_time_1e18_per_ohm_m_s": {"300 K": [0.047, 0.47, 4.5, 29], "600 K": [0.038, 0.38, 3.6, 26], "900 K": [0.029, 0.29, 2.8, 23]}, "undoped_seebeck_coefficient_microvolt_per_K": {"900 K": -237}, "undoped_seebeck_coefficient_with_scattering_by_density_of_states_microvolt_per_K": {"900 K": -533}, "undoped_conductivity_over_relaxation_time_1e18_per_ohm_m_s": {"900 K": 0.00096}, "undoped_carriers_of_each_sign_per_cm3": {"900 K": 2.1e+16}, "fermi_level_above_the_conduction_band_bottom_eV": {"300 K": [-0.09, -0.03, 0.05, 0.2], "600 K": [-0.25, -0.13, 0.0, 0.17], "900 K": [-0.45, -0.27, -0.09, 0.12]}, "conductivity_mass_in_electron_masses": {"300 K": [0.6, 0.6, 0.63, 0.98], "600 K": [0.74, 0.74, 0.78, 1.1], "900 K": [0.98, 0.99, 1.0, 1.2]}, "seebeck_mass_in_electron_masses": {"300 K": [1.3, 1.3, 1.3, 2.2], "600 K": [1.6, 1.6, 1.6, 2.5], "900 K": [2.2, 2.2, 2.2, 2.9]}, "highest_power_factor_over_relaxation_time_1e10_W_per_m_K2_s": {"300 K": 12, "600 K": 45, "900 K": 80}, "doping_at_that_power_factor_per_cm3": {"300 K": 1e+21, "600 K": 1e+21, "900 K": 1e+21}, "seebeck_coefficient_at_that_power_factor_microvolt_per_K": {"300 K": -64, "600 K": -130, "900 K": -188}, "with_a_coefficient_of_at_least_100_microvolt_per_K": {"highest_power_factor_over_relaxation_time_1e10_W_per_m_K2_s": {"300 K": 9.9}, "doping_at_that_power_factor_per_cm3": {"300 K": 1e+20}, "seebeck_coefficient_at_that_power_factor_microvolt_per_K": {"300 K": -139}}, "gap_of_these_bands_eV": 1.55}, "ground_state": {"method": "r²SCAN", "program": "dft", "energy_above_hull_meV_per_atom": 12, "magnetic_order": "none"}, "notes_on_the_results": {"notes": ["HSE06's levels were calculated at every k-point. A rough fit to them, from r²SCAN's bands, served only to choose the first of those k-points.", "The bands have a gap of 1.55 eV, against a gap of 0.94 eV in r²SCAN with spin–orbit coupling.", "Within 0.3 eV of their bottom, the conduction bands have minima at X (3 valleys) and at X (3 valleys, 0.19 eV higher). Valleys with a barrier of under 15 meV between them count as one. Where two bands cross, the interpolation can make the crossing look like a valley.", "The sums count the calculated bands' states within 1.2 eV of the band edges, with BoltzTraP2's limit on the Fermi function's argument (fd._FD_XMAX) set to 60. For the second set, our script finds the mean squared velocity at each energy in bins of 0.005 meV, on up to eight randomly shifted k-meshes.", "BoltzTraP2 interpolated the bands from 114 k-points that symmetry leaves distinct, and misses further points near the edges by about 2 meV. As a check, the sums were repeated with those further points in the interpolation, with other random shifts. That changes the given tables of Seebeck coefficients and conductivities by 2% or less, with a coefficient's size taken as at least 86 μV/K and at most 500.", "The undoped values hang on the gap, and the coefficient above all on the assumption that electrons and holes have the same relaxation time. At 900 K they hold only for a perfect crystal, since a real one's defects can outnumber so few carriers. At 300 and 600 K so few carriers cross the gap that they aren't given.", "The highest power factor is sought among the dopings of 10¹⁷ to 10²¹ per cm³ that give the coefficient the carriers' own sign, and leave the Fermi level within 0.5 eV of the gap. At 300, 600 and 900 K it is still rising at one of those limits. At 300 K its coefficient is under 100 μV/K in size, so the carriers' own conduction of heat would leave a poor thermoelectric.", "The remaining notes are on the crystal's structure and ground state.", "The crystal lies 12 meV per atom above another structure of this formula, one from the Materials Project in space group Pnma."]}, "run_times": {"this_property": ["r²SCAN+SOC single point with band energies, 5 runs (3 atoms, 6×6×6 k-mesh): from 9 s (bands at 31 k-points) to 15 s (bands at 35 k-points) on 4 vCPUs (Intel Xeon), summing to 60 s.", "Gaussian-process model of a hybrid's correction to the bands, 3 runs: 1 to 2 s each on 4 vCPUs, summing to 5 s.", "HSE06+SOC single point with band energies, 2 runs (3 atoms, 5×5×5 k-mesh, light settings): 42 s (bands at 20 k-points) and 50 s (bands at 28 k-points) on 16 vCPUs (Intel Xeon).", "HSE06+SOC single point with band energies (3 atoms, 5×5×5 k-mesh, bands at 154 k-points, light settings): 99 s on 16 vCPUs (Intel Xeon).", "BoltzTraP2, band interpolation and Boltzmann transport, 2 runs (3 atoms, 12 bands): 26 s (154 irreducible k-points) and 28 s (114 irreducible k-points) on 4 vCPUs (Intel Xeon).", "BoltzTraP2, band interpolation and search for valleys (3 atoms, 12 bands, 114 irreducible k-points): 6 s on 4 vCPUs (Intel Xeon).", "Together these used 59 vCPU-minutes."]}}